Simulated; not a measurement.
{"material": "amorphous Hf₆₀Si₂₁Al₁₉ oxide", "nominal_atomic_percent": {"Al": 6.54, "Hf": 20.65, "O": 65.58, "Si": 7.23}, "how_its_cells_were_made": "The learned potential PET-MAD-S 1.6 cooled 6 melts of about 99 atoms (starting temperature 4000 to 4400 K) at 88 to 96 K/ps, with its pressure corrected to DFT's, to 45% of their starting temperature, and then to 300 K in a few ps. VASP, in r²SCAN+rVV10 without spin, then relaxed each glass's atoms and volume at 0 K. Springs kept the hot anions from pairing. So fast a quench leaves more disorder than a real glass has, and the composition may really crystallise or unmix.", "cell": "Number 4 of 6. One cell's values scatter about the glass's.", "atoms_in_the_cell": {"Al": 6, "Hf": 21, "O": 67, "Si": 8}, "structure": {"method": "A learned potential's quench, last relaxed in r²SCAN+rVV10 by our DFT code.", "cubic_cell_side_angstrom": 10.702, "positions_angstrom": {"Al": [[5.35, 1.14, 1.12], [6.3, 3.74, 10.11], [10.13, 7.38, 2.66], [3.44, 4.95, 2.71], [4.23, 5.06, 8.29], [8.52, 5.21, 4.46]], "Hf": [[1.9, 1.44, 2.48], [1.29, 1.22, 8.19], [4.28, 8.51, 8.14], [2.64, 3.3, 5.68], [6.87, 9.58, 9.91], [2.91, 9.97, 0.36], [2.85, 3.39, 0.25], [4.42, 1.2, 8.56], [3.19, 0.08, 5.53], [8.74, 1.73, 8.74], [6.85, 6.82, 7.07], [8.43, 6.57, 10.27], [8.93, 1.52, 4.77], [6.95, 3.49, 6.83], [1.31, 6.92, 0.28], [6.0, 9.42, 5.24], [9.26, 9.1, 4.95], [2.72, 7.83, 3.6], [0.89, 4.35, 8.17], [4.74, 6.45, 0.32], [10.27, 3.55, 0.39]], "O": [[10.18, 0.11, 5.27], [0.97, 2.83, 6.83], [6.39, 8.84, 3.39], [6.27, 8.08, 0.75], [8.64, 6.84, 8.21], [2.7, 2.49, 9.13], [3.5, 1.35, 0.93], [1.5, 10.35, 6.75], [2.92, 5.62, 1.06], [10.44, 8.26, 6.92], [4.65, 10.26, 7.02], [4.8, 10.13, 1.6], [9.35, 4.9, 9.96], [2.46, 8.07, 7.38], [8.39, 1.42, 2.81], [9.53, 6.55, 4.07], [0.45, 6.8, 9.08], [4.52, 4.37, 9.95], [10.62, 2.71, 9.01], [6.61, 5.71, 10.33], [9.52, 8.94, 3.09], [1.12, 2.26, 0.73], [9.87, 6.87, 0.97], [9.45, 3.69, 4.56], [3.92, 9.15, 4.59], [1.29, 8.49, 4.95], [6.94, 2.52, 4.99], [2.8, 4.64, 7.36], [7.26, 4.77, 3.34], [7.61, 8.14, 5.78], [8.66, 2.2, 6.81], [1.38, 4.15, 4.42], [8.91, 2.04, 0.19], [8.84, 8.78, 10.04], [6.39, 8.09, 8.69], [2.51, 1.55, 4.42], [4.85, 10.01, 9.65], [1.29, 4.64, 10.24], [2.89, 3.34, 2.32], [5.74, 5.1, 7.46], [3.1, 1.58, 6.91], [7.48, 3.33, 8.83], [9.69, 10.55, 0.99], [10.51, 4.37, 2.19], [3.13, 8.0, 10.7], [5.09, 4.95, 1.96], [4.17, 6.64, 9.02], [5.18, 7.79, 6.47], [10.31, 0.13, 9.08], [7.74, 5.26, 6.02], [7.71, 10.53, 5.07], [5.69, 2.42, 2.65], [5.46, 2.04, 10.24], [5.41, 2.44, 7.45], [2.56, 0.0, 9.2], [3.2, 6.03, 4.04], [2.08, 10.19, 2.2], [7.04, 0.31, 0.87], [4.31, 7.65, 2.21], [10.57, 5.53, 6.96], [5.07, 0.69, 4.65], [7.13, 3.6, 0.94], [1.21, 7.36, 2.3], [7.43, 0.27, 8.7], [0.16, 2.03, 3.36], [0.85, 9.02, 10.65], [4.5, 3.38, 4.8]], "Si": [[1.29, 8.75, 6.54], [0.08, 3.64, 3.62], [10.21, 6.86, 7.78], [10.14, 9.76, 10.34], [6.4, 4.0, 2.28], [8.51, 0.9, 1.33], [5.52, 8.74, 2.07], [5.51, 2.21, 4.33]]}}, "density": {"method": "The volume that VASP's r²SCAN+rVV10 gave after the learned potential's quench.", "known_error": "It was 4% from the measured density (root mean square) in 45 oxide glasses and dense films.", "g_per_cm3": 7.05}, "thermal_conductivity": {"method": "Calculated by the harmonic theory of Allen and Feldman, in r²SCAN+rVV10 without spin, by our plane-wave PAW DFT code. That relaxed the cell's atoms again at its volume, to 0.003 eV/Å, and found its force constants by perturbation theory, at 500 eV and Γ. They were interpolated to 4×4×4 wavevectors, with the long-ranged forces of the Born charges. A mode's diffusivity sums its couplings to the others by the heat flux, and we gave that sum's delta function a Gaussian's standard deviation of 1.3 meV, which is four spacings of the lower half of the modes. The modes have Bose–Einstein statistics, and the structure is frozen at every temperature. Anharmonicity, the long free paths of sound waves, any electrons' heat and a film's interfaces are left out.", "known_error": "It usually reads low, and it failed its check on films. For about 55 bulk oxide glasses at room temperature, it gave a median 0.8 of the measured value, and 0.65 to 1.1 for eight in ten. About a quarter of those were measured as diffusivities, which we multiplied by our own heat capacities. For 19 oxide and nitride films the median was 0.8 too, but that range was 0.5 to 1.6, and it predicted the changes between one laboratory's films no better than assuming none. In–Zn and In–Ga–Zn oxides read 0.45 to 0.75, and no oxide of Hf or Zr could be checked. Other temperatures are nearly unchecked, and the cold values can be much lower still, as Si₃N₄'s was at 100 K.", "at_300_k_w_per_m_k": 0.745, "along_x_y_and_z_at_300_k_w_per_m_k": [0.77, 0.764, 0.701], "by_temperature_w_per_m_k": {"100 K": 0.345, "150 K": 0.488, "200 K": 0.6, "250 K": 0.683, "300 K": 0.745, "400 K": 0.826, "500 K": 0.873, "600 K": 0.902}}, "dielectric_response": {"method": "Perturbation theory in r²SCAN+rVV10 by our DFT code, on a shifted 2×2×2 mesh, with the ions' part from the harmonic modes at Γ. One soft mode can dominate that part in a cell.", "known_error": "These weren't themselves checked against measurements. In 356 oxide cells both constants were a median 2% above those of a method in VASP, whose static constant erred by about 25% against measured oxides. That one was 1.6 to 1.8 times too high for five of nine films with much La or Zr, and only 0.4 to 0.6 of the four highest measured constants, those of Nb₂O₅, SrTa₂O₆, LaLuO₃ and a bismuth borate.", "electronic_dielectric_constant": 3.67, "static_dielectric_constant": 14.0, "mean_born_charges_e": {"Al": 2.99, "Hf": 4.81, "O": -2.19, "Si": 3.48}}, "run_times": ["r²SCAN+rVV10 relaxation, perturbation theory with a field and Allen–Feldman sums in our DFT code (102 atoms): 776 s on 16 vCPUs (AMD EPYC)."]}